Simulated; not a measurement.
{"formula": "Ti2Ni9Zn", "space_group": "P4/mmm", "property": "optical response and colour of a metal", "method": {"name": "r²SCAN", "program": "dft", "known_error": "In our tests on 21 metals, its reflectance near 633 nm missed the measured one by 4 percentage points in the median, but by 19 to 28 in copper, TiN and AuAl₂, and in an earlier test by 38 in VN."}, "notes": ["The spectrum is that of independent particles, without local fields or spin–orbit coupling. The free electrons' damping isn't calculated, but taken as 0.1 eV. The transitions between bands are smeared by 0.1 eV, and their lifetimes, which would smooth peaks and dips, are left out.", "A reflectance is a flat surface's at normal incidence, and the colour is that of its mirror reflection in daylight. They and ε are means over polarisations. The film is free-standing and has that mean ε, and the sunlight is AM1.5G. The sphere is far smaller than the wavelength, and a value for a range is a mean over photon energy.", "These are the figures of the magnetic order that is given, and can change much with that order. The plasma energy and colour can be far off if the moments are false.", "The lowest plasmon is taken as the first energy at which ε₁ rises through zero with an ε₂ under 2, or under 5 if that zero is sharp. The strongest peak of energy loss can lie far higher. Over 8 eV ε₁ often grazes zero, so the plasmon can be many eV wide, and another zero could have counted. Its energy hasn't been tested against measurement.", "The remaining notes are on the crystal's structure and ground state.", "r²SCAN can give a metal moments that are too large, or that the real one lacks, and can choose the wrong order."], "caution": "The crystal's structure or ground state is in some doubt; see the notes after the results.", "values": {"unscreened_plasma_energy_of_free_electrons_eV": 2.62, "least_unscreened_plasma_energy_over_polarisations_eV": 2.27, "polarisation_of_plasmon_and_onset": "across c", "lowest_plasmon_eV": 12.6, "interband_onset_eV": null, "reflectance_percent": {"450 nm": 65, "550 nm": 66, "633 nm": 68, "650 nm": 68}, "permittivity_at_633_nm": {"ε1": -8.0, "ε2": 42}, "interband_ε2": {"0.5 eV": 38, "0.75 eV": 30, "1 eV": 36, "1.25 eV": 57, "1.5 eV": 60, "2 eV": 40, "3 eV": 19, "5 eV": 7.5}, "plasmonic_quality_−ε1/ε2_at_633_nm": 0.19, "colour_CIELAB": {"L*": 85, "a*": 2, "b*": 1, "C*": 2}, "sunlight_absorbed_by_an_opaque_piece_percent": 35, "daylight_through_a_10_nm_film_percent": 12, "width_of_hyperbolic_range_eV": 0.0, "absorption_of_a_small_sphere_in_water_um2_per_um3": {"400 to 700 nm": 9.2, "700 to 1350 nm": 2.0}, "mean_interband_ε2_from_800_to_2500_nm": 44}, "structure": {"cell": {"a": 3.564, "c": 10.631}, "sites": [["Ti", "2g", 0, 0, 0.329], ["Ni", "1c", 0.5, 0.5, 0], ["Ni", "2e", 0, 0.5, 0.5], ["Ni", "2h", 0.5, 0.5, 0.3326], ["Ni", "4i", 0, 0.5, 0.1644], ["Zn", "1a", 0, 0, 0]], "relaxed_in": "r²SCAN", "starting_structure": "a calculated one from the Alexandria database"}, "ground_state": {"method": "r²SCAN", "program": "dft", "energy_above_hull_meV_per_atom": 0, "magnetic_order": "ferromagnetic", "kind_of_order_is_decided_in_this_method": false}, "notes_on_the_results": {"notes": ["The free electrons' plasma energy is 2.62 eV (2.8 across c and 2.3 along c). The plasmon is given for light polarised across c, where the crystal conducts best. That polarisation's ε₁ first rises through zero at 0.39 eV, but with an ε₂ of 63 that is too damped to count as a plasmon. The lowest zero that is sharp, or has little loss, is the plasmon at 12.60 eV.", "Up to 8 eV, the mean ε₂ of the transitions between bands has a local peak of 60 at 1.5 eV. For light polarised across c, the ε₂ of the transitions between bands is already over 1 at 0.3 eV, the lowest energy that is looked at, so no onset is given. A clear window, in which it stays under 1 just above the plasmon, is looked for only where the plasmon lies under 5 eV.", "At 633 nm, depending on the polarisation, it reflects 67% across c and 69% along c, a contrast of 2 points.", "The absorption of a small sphere of it in water has no strong, clear peak between 0.5 and 5 eV, but rises to 70 μm² per μm³ by 5 eV. The sphere's plasmon needs ε₁ near −3.5 and a small ε₂.", "The remaining notes are on the crystal's structure and ground state.", "The magnetic order is undecided, since the lowest states are too close to rank with confidence."]}, "run_times": {"this_property": ["r²SCAN single point with independent-particle optics (12 atoms, 784 k-points, 196-point k-mesh for the optics, 202 bands, k·p interpolation between the k-points, spin-polarised): 94 s on 16 vCPUs (AMD EPYC)."]}}